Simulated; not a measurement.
{"formula": "BaLaSn", "space_group": "I4/mmm", "property": "Mössbauer parameters", "of": {"nucleus": "119Sn"}, "method": {"name": "r²SCAN", "program": "dft", "known_error": "In our tests its isomer shifts missed 27 measured ones by 0.12 mm/s on average, and its splittings were typically a quarter off, and too large for tin(II)."}, "notes": ["The parameters are for atoms at rest. Velocities are for the γ ray of 23.87 keV. The splitting has the sign of eQVzz, for the excited level's tabulated quadrupole moment Q of −132 mb (Stone, IAEA, INDC(NDS)-0833, 2021).", "The isomer shift is against CaSnO₃ or SnO₂, from the density at the nucleus by a straight line that is fitted to the measured shifts of 27 sites. How well it ranks similar crystals hasn't been tested.", "Spin–orbit coupling is left out, which can move the gradients at and beside Sn. In our tests it moved some heavy elements' by next to nothing, and Bi's in Bi₂Se₃ by over half."], "values": {"sites": {"Sn": {"isomer_shift_mm_per_s": 1.9, "quadrupole_splitting_mm_per_s": 0.39, "Vzz_1e21_V_per_m2": -4.67, "asymmetry": 0, "Vzz_axis": "along c (towards a neighbouring Ba)"}}}, "structure": {"cell": {"a": 5.097, "c": 18.667}, "sites": [["Ba", "4e", 0, 0, 0.1799], ["La", "4c", 0, 0.5, 0], ["Sn", "4e", 0, 0, 0.3781]], "relaxed_in": "r²SCAN", "starting_structure": "a calculated one from the Alexandria database"}, "ground_state": {"method": "r²SCAN", "program": "dft", "energy_above_hull_meV_per_atom": 30, "magnetic_order": "none"}, "notes_on_the_results": {"notes": ["By Löwdin's projections, Sn's valence shell holds 1.41 s and 3.25 p electrons, of which the p orbital along the axis of Vzz holds 1.11 electrons, and the two across it 1.07 each on average. These counts move charge from anions to cations, so they compare only between sites with like neighbours, and to about 0.03 electron. In our tests an imbalance of under 0.2 electron followed the gradient poorly. In a few test crystals an s electron was worth about +3.6 mm/s of shift, and a p electron −0.4."]}, "run_times": {"this_property": ["r²SCAN single point with electric field gradients (6 atoms, 1,728 k-points): 13 s on 16 vCPUs (AMD EPYC).", "r²SCAN single point with electric field gradients (6 atoms, 800 k-points): 23 s on 4 vCPUs (AMD EPYC).", "r²SCAN single point (6 atoms, 392 k-points): 20 s on 4 vCPUs (AMD EPYC).", "Together these used 6.3 vCPU-minutes."]}}